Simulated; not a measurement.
{"formula": "CaNi2Al3", "space_group": "P6/mmm", "property": "relaxed structure and formation energy", "method": {"name": "r²SCAN", "program": "dft", "known_error": "On alloys and other crystals with few anions or none in our tests, it missed measured formation enthalpies by 0.05 eV per atom and volumes by 1.5% on average. Its competing phases and elements may have used any of our builds. Put on one zero, their energies agreed within 0.13 meV per atom in nine of ten, but about one magnetic run in fifty ended in another state."}, "notes": ["A learned potential took the relaxation's first steps, and DFT finished it. No distortion of lower symmetry was looked for, except any that an order of spins or orbitals brings, so the crystal may be unstable against one.", "The hull is built from a list of measured and predicted phases of these elements, in the same method. Most of those were relaxed by a learned potential and then loosely by DFT, which in a few left the potential's cell as it was.", "In our tests the cohesive energies of 22 transition metals missed by 0.4 eV per atom on average, and a compound carries its elements' errors in proportion.", "The states at the Fermi level are averaged over about 0.1 eV.", "The formation energy is relative to fcc Ca, ferromagnetic fcc Ni and fcc Al."], "values": {"formation_energy_eV_per_atom": -0.479, "energy_above_hull_meV_per_atom": 80, "cohesive_energy_eV_per_atom": 4.17, "band_gap_eV": 0.0, "states_at_fermi_level_per_eV_per_atom": 0.63, "unenhanced_sommerfeld_coefficient_mJ_per_K2_per_mol_of_atoms": 1.48, "density_g_per_cm3": 4.09, "volume_Å3_per_atom": 16.12, "magnetic_order": "none", "dimensions_of_bonding": 3, "is_polar": false, "nearest_neighbours_Å": {"Ni–Al": 2.49, "Ca–Ni": 3.09}, "neighbours": {"Ca": "6 Ni at 3.09 Å, 12 Al at 3.31 Å and 2 Ca at 3.90 Å", "Ni": "6 Al at 2.49 Å, 3 Ni at 3.09 Å and 3 Ca at 3.09 Å", "Al": "4 Ni at 2.49 Å, 4 Al at 2.68 Å and 4 Ca at 3.31 Å [icosahedron]"}, "lowest_mixture_of_other_formulas": [{"formula": "CaNiAl2", "space_group": "Cmcm", "share_of_atoms": 0.667, "formation_energy_eV_per_atom": -0.5, "structure_is_by_analogy": true}, {"formula": "NiAl", "space_group": "Pm-3m", "share_of_atoms": 0.333, "formation_energy_eV_per_atom": -0.676, "structure_is_from": "the Materials Project"}], "energy_above_that_mixture_meV_per_atom": 80}, "structure": {"cell": {"a": 5.351, "c": 3.9}, "sites": [["Ca", "1a", 0, 0, 0], ["Ni", "2c", "1/3", "2/3", 0], ["Al", "3g", 0.5, 0, 0.5]], "relaxed_in": "r²SCAN", "before_relaxation": {"source": "a calculated one from the Alexandria database", "space_group": "P6/mmm", "cell": {"a": 5.428, "c": 3.88}, "sites": [["Ca", "1a", 0, 0, 0], ["Ni", "2c", "1/3", "2/3", 0], ["Al", "3g", 0.5, 0, 0.5]]}}, "notes_on_the_results": {"notes": ["Another structure of this formula, one built by analogy with a form of CaNi₂Ga₃, in space group Cmcm, lies 62 meV per atom below the crystal. That structure has a formation energy of −0.541 eV per atom and 16.5 Å³ per atom, and is listed with 12 atoms in its primitive cell. On its own mesh of k-points, that structure's gap is zero in r²SCAN.", "No lower state came from starting with parallel or opposed spins."]}, "run_times": {"relaxation_and_ground_state": ["The learned potential PET-OMat, first guess at the structure, which DFT may not use (6 atoms): 7 s on 4 vCPUs (AMD EPYC).", "r²SCAN single point, 13 runs: from 6 s (6 atoms, 441 k-points, light settings) to 27 s (12 atoms, 216 k-points, spin-polarised, light settings) on 4 vCPUs (Intel Xeon), summing to 2.4 min.", "r²SCAN single point (12 atoms, 240 k-points, spin-polarised, light settings): 7 s on 16 vCPUs (Intel Xeon).", "r²SCAN relaxation, 2 runs (6 atoms): 14 s (490 k-points, 5 steps) and 16 s (1,053 k-points, 4 steps) on 4 vCPUs (Intel Xeon).", "r²SCAN single point with band energies (6 atoms, 640 k-points, bands at 185 k-points): 11 s on 4 vCPUs (Intel Xeon).", "Together these used 15 vCPU-minutes."]}}